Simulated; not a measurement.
{"formula": "RbWBr6", "space_group": "C2/c", "property": "Bader charges", "method": {"name": "r²SCAN+U+rVV10 (U = 3 eV on W), with Bader's analysis of the density", "program": "our DFT code", "known_error": "In our tests on over 100 crystals, our DFT code's and VASP's mean charges of an element differed by 0.01 e in the median, and by about 0.3 e at most, in perchlorates, where our DFT code's match a calculation with all the electrons."}, "notes": ["A Bader charge is not an oxidation state: in a salt it's usually smaller, and in an alloy it also counts how the atoms share the space.", "Our own script averages the atoms' charges, and gives any maximum of the density on a bond between two like atoms of a non-metal or metalloid to those atoms.", "The values leave out spin–orbit coupling.", "The remaining notes are on the crystal's structure and ground state.", "The magnetic orders were compared without spin–orbit coupling, which is strong on W, and can change which is lowest.", "r²SCAN+U+rVV10 can choose the wrong magnetic order, or give one to a crystal that really has none."], "caution": "The crystal's structure or ground state is in some doubt; see the notes after the results.", "structure": {"cell": {"a": 12.279, "b": 6.532, "c": 12.557, "beta": 101.43}, "sites": [["Rb", "4e", 0, 0.0852, 0.25], ["W", "4c", 0.25, 0.25, 0], ["Br", "8f", 0.0753, 0.4017, 0.8952], ["Br", "8f", 0.1462, 0.0665, 0.5331], ["Br", "8f", 0.211, 0.4076, 0.1711]], "relaxed_in": "r²SCAN+U+rVV10 (U = 3 eV on W)", "starting_structure": "a guess, made by putting other elements into another crystal's structure, and relaxing or resizing it with learned potentials"}, "values": {"mean_charges_e": {"Rb": 0.87, "W": 2.01, "Br": -0.48}, "mean_basin_volumes_Å3": {"Rb": 28.6, "W": 13.2, "Br": 34.2}}, "ground_state": {"method": "r²SCAN+U+rVV10", "program": "our DFT code", "energy_above_hull_meV_per_atom": 2, "magnetic_order": "ferromagnetic", "kind_of_order_is_decided_in_this_method": false}, "notes_on_the_results": {"notes": ["The remaining notes are on the crystal's structure and ground state.", "The magnetic order is undecided, since the lowest states are too close to rank with confidence.", "The gap depends on the order: in r²SCAN+U+rVV10 and on the same k-points, another state, with opposed spins and no net moment, has a gap that is 0.20 eV wider.", "The gap in r²SCAN+U+rVV10 may be too narrow, but a U on Mo or W can also open a gap in a crystal that is really a metal."]}, "run_times": {"this_property": ["Our DFT code, r²SCAN+U+rVV10 single point with Bader charges (16 atoms, 80 k-points, spin-polarised): 43 s on 16 vCPUs (Intel Xeon)."]}}